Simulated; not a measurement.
{"material": "amorphous Si₀.₈La₀.₂O₁.₉ on Ge", "family": "amorphous insulators on silicon, germanium and other cubic channels", "design": {"channel": "Ge", "host": "Si", "guest": "La", "share": 0.2, "nitrogen": 0}, "what": "one periodic stack of amorphous Si₀.₈La₀.₂O₁.₉ and Ge(001), with two interfaces", "formula": "La10Ge88O111Si40", "method": "A stack is periodic, with two abrupt interfaces on Ge(001), and has no native oxide, interlayer, hydrogen or fixed charge. The insulator has just enough extra anions to take the electrons of the faces' cut bonds. The insulator was melted and quenched between the faces by the learned potential PET-MAD, with every mass set to 25 u, under restraints that keep the channel whole, its back bonds free of anions, the anions apart and the film unpolarised. Then r²SCAN relaxed it for up to about eight steps at one k-point, with the channel's inner planes held, and lined up the two sides by the potentials at their atoms. The insulator's edges are medians over 6 cells of the glass alone, which PET-MAD quenched and r²SCAN relaxed. They are from PBE0 with 1/ε∞ of exact exchange, in one snapshot of PET-MAD's zero-point and 300 K vibrations. The channel's edges are HSE06's at r²SCAN's lattice, with the valence edge raised as spin–orbit coupling raises r²SCAN's. The code is our DFT code, but for the channel's lattice and spin–orbit shift and the glass's ε∞, which are VASP's.", "check_against_measurements": {"summary": "This method failed its check, against internal photoemission from one group on 12 channels and photoemission from seven groups on silicon. Between channels, a change in the insulator's conduction edge over the channel's valence edge was 0.68 eV off (root mean square), where 0.5 was allowed and predicting no change gives 0.70. A change of insulator was 0.69 eV off for electrons, against 0.64, and 0.87 for holes, against 0.92. Without silica, both were about twice as far off as predicting no change. Against internal photoemission, the conduction edges of insulators other than silica lay 0.5 eV too low on silicon, on average, and 0.5 eV too high on germanium. Barriers for holes were 0.7 eV too high on average, and Al₂O₃'s and HfO₂'s on silicon 0.9 to 2.3 eV too high. Nine of the alloy channels weren't compared, SiGe among them. The channel's gap, which the barrier for electrons subtracts, is unchecked, as are the density, the permittivity and the bonds.", "properties": {}}, "caveats": ["The potential feels no long-range field, and it sets where the ions near the interface end up, and so the interface's dipole. Melting eight pairs again in r²SCAN moved their mean barriers by up to 0.7 eV, and the standard errors leave that out.", "A stack has a gap if r²SCAN gives it over 0.3 eV at its one k-point. The others are averaged in, and the mean is unsound if they are the majority.", "By our own rule, a cell is partly crystallised if its cations' strongest Bragg peak is over half a perfect crystal's. Glassy ones have 0.15 to 0.4 of it, and some lie between.", "The hybrid's gaps of these glasses can miss those of real films by about 2 eV either way. Silica's is 9.9 eV against a measured 8.9 (Afanas'ev and Stesmans, 2000)."], "this_stack": {"electron_barrier_ev": 4.992, "hole_barrier_ev": 2.558, "r2scan_gap_at_one_k_point_ev": 0.083}, "mean_of_all_stacks": {"electron_barrier_ev": 4.146, "hole_barrier_ev": 3.404, "percent_with_a_gap": 70.0}, "partly_crystallised": false, "strongest_bragg_peak_of_the_cations": 0.217, "mean_atom_of_the_channel_faces": {"bonds_to_insulator_anions": 2.0, "bonds_to_insulator_cations": 0.0, "bonds_along_the_face": 0.0, "share_with_under_four_bonds": 0.062}, "largest_force_left_ev_angstrom": 0.096, "quench_ps": 13.8, "structure_from_learned_potential": {"lattice_angstrom": [[11.361, 0.0, 0.0], [0.0, 11.361, 0.0], [0.0, 0.0, 34.486]], "sites_fractional": [["Ge", 0.0357, 0.0121, 0.4127], ["Ge", 0.2416, 0.2284, 0.4118], ["Ge", 0.9759, 0.4788, 0.414], ["Ge", 0.2912, 0.7701, 0.4041], ["Ge", 0.494, 0.9768, 0.4086], ["Ge", 0.7821, 0.2591, 0.4075], ["Ge", 0.5307, 0.52, 0.4083], ["Ge", 0.7387, 0.7389, 0.428], ["Ge", 0.1272, 0.3752, 0.3738], ["Ge", 0.3834, 0.1241, 0.3704], ["Ge", 0.1332, 0.8734, 0.3685], ["Ge", 0.393, 0.6241, 0.3658], ["Ge", 0.6364, 0.3726, 0.37], ["Ge", 0.8925, 0.1192, 0.3695], ["Ge", 0.6397, 0.8611, 0.3722], ["Ge", 0.8675, 0.6331, 0.3757], ["Ge", 0.0068, 0.2535, 0.3293], ["Ge", 0.2544, 0.0032, 0.3289], ["Ge", 0.999, 0.7469, 0.3315], ["Ge", 0.2511, 0.5, 0.331], ["Ge", 0.5034, 0.2528, 0.3302], ["Ge", 0.7526, 0.9994, 0.3313], ["Ge", 0.509, 0.7566, 0.3273], ["Ge", 0.7555, 0.5045, 0.3302], ["Ge", 0.125, 0.125, 0.2883], ["Ge", 0.375, 0.375, 0.2883], ["Ge", 0.125, 0.625, 0.2883], ["Ge", 0.375, 0.875, 0.2883], ["Ge", 0.625, 0.125, 0.2883], ["Ge", 0.875, 0.375, 0.2883], ["Ge", 0.625, 0.625, 0.2883], ["Ge", 0.875, 0.875, 0.2883], ["Ge", 0.0, 0.0, 0.2471], ["Ge", 0.25, 0.25, 0.2471], ["Ge", 0.0, 0.5, 0.2471], ["Ge", 0.25, 0.75, 0.2471], ["Ge", 0.5, 0.0, 0.2471], ["Ge", 0.75, 0.25, 0.2471], ["Ge", 0.5, 0.5, 0.2471], ["Ge", 0.75, 0.75, 0.2471], ["Ge", 0.125, 0.375, 0.2059], ["Ge", 0.375, 0.125, 0.2059], ["Ge", 0.125, 0.875, 0.2059], ["Ge", 0.375, 0.625, 0.2059], ["Ge", 0.625, 0.375, 0.2059], ["Ge", 0.875, 0.125, 0.2059], ["Ge", 0.625, 0.875, 0.2059], ["Ge", 0.875, 0.625, 0.2059], ["Ge", 0.0, 0.25, 0.1647], ["Ge", 0.25, 0.0, 0.1647], ["Ge", 0.0, 0.75, 0.1647], ["Ge", 0.25, 0.5, 0.1647], ["Ge", 0.5, 0.25, 0.1647], ["Ge", 0.75, 0.0, 0.1647], ["Ge", 0.5, 0.75, 0.1647], ["Ge", 0.75, 0.5, 0.1647], ["Ge", 0.125, 0.125, 0.1235], ["Ge", 0.375, 0.375, 0.1235], ["Ge", 0.125, 0.625, 0.1235], ["Ge", 0.375, 0.875, 0.1235], ["Ge", 0.625, 0.125, 0.1235], ["Ge", 0.875, 0.375, 0.1235], ["Ge", 0.625, 0.625, 0.1235], ["Ge", 0.875, 0.875, 0.1235], ["Ge", 0.9871, 0.0106, 0.0827], ["Ge", 0.2522, 0.2546, 0.0807], ["Ge", 0.9908, 0.5056, 0.0811], ["Ge", 0.2437, 0.76, 0.0841], ["Ge", 0.4971, 0.0008, 0.0817], ["Ge", 0.7498, 0.2567, 0.0804], ["Ge", 0.5015, 0.4954, 0.0841], ["Ge", 0.7487, 0.7538, 0.0772], ["Ge", 0.1194, 0.3827, 0.0422], ["Ge", 0.3784, 0.1296, 0.0386], ["Ge", 0.1148, 0.8874, 0.045], ["Ge", 0.371, 0.6267, 0.0491], ["Ge", 0.631, 0.3891, 0.0388], ["Ge", 0.8751, 0.1375, 0.0368], ["Ge", 0.6023, 0.8707, 0.0368], ["Ge", 0.8735, 0.6201, 0.0322], ["Ge", 0.0332, 0.2408, 0.9973], ["Ge", 0.2235, 0.0213, 0.0034], ["Ge", 0.0218, 0.7533, 0.9975], ["Ge", 0.2303, 0.533, 0.005], ["Ge", 0.5229, 0.243, 0.9986], ["Ge", 0.7166, 0.0279, 0.003], ["Ge", 0.507, 0.6751, 0.9975], ["Ge", 0.7256, 0.5182, 0.9864], ["La", 0.6779, 0.2235, 0.571], ["O", 0.0456, 0.6099, 0.8316], ["Si", 0.2059, 0.6499, 0.7163], ["Si", 0.3578, 0.6411, 0.8136], ["O", 0.5179, 0.1336, 0.8717], ["La", 0.6004, 0.8257, 0.9176], ["O", 0.358, 0.9884, 0.5212], ["O", 0.6297, 0.1332, 0.6325], ["Si", 0.8363, 0.9327, 0.5782], ["Si", 0.0528, 0.4914, 0.666], ["O", 0.4298, 0.5077, 0.9098], ["Si", 0.7051, 0.5119, 0.5755], ["Si", 0.5259, 0.5324, 0.8748], ["O", 0.8527, 0.2211, 0.6104], ["La", 0.4722, 0.2653, 0.812], ["O", 0.0001, 0.2048, 0.7193], ["O", 0.8918, 0.059, 0.5634], ["O", 0.5847, 0.9065, 0.8564], ["O", 0.2948, 0.9802, 0.5967], ["O", 0.2791, 0.7493, 0.5905], ["Si", 0.5945, 0.8398, 0.6054], ["O", 0.6589, 0.3054, 0.7963], ["O", 0.3736, 0.8871, 0.4256], ["O", 0.7612, 0.9428, 0.7124], ["Si", 0.3127, 0.2175, 0.6632], ["O", 0.1238, 0.607, 0.6799], ["La", 0.7374, 0.7814, 0.83], ["O", 0.6931, 0.9254, 0.5848], ["Si", 0.1925, 0.2698, 0.8553], ["La", 0.7911, 0.1376, 0.6751], ["O", 0.2488, 0.5538, 0.8048], ["O", 0.0351, 0.5163, 0.4599], ["O", 0.0252, 0.4919, 0.5386], ["O", 0.506, 0.622, 0.6773], ["O", 0.2739, 0.7714, 0.7128], ["O", 0.2634, 0.9167, 0.967], ["O", 0.2603, 0.2474, 0.6208], ["O", 0.6829, 0.7407, 0.7594], ["O", 0.4559, 0.5598, 0.8343], ["O", 0.4693, 0.11, 0.5827], ["Si", 0.327, 0.3959, 0.7265], ["La", 0.5542, 0.5836, 0.7393], ["O", 0.8408, 0.6438, 0.8619], ["Si", 0.9685, 0.5238, 0.5817], ["O", 0.2454, 0.7662, 0.9098], ["O", 0.7698, 0.9299, 0.7858], ["O", 0.6261, 0.1386, 0.9768], ["O", 1.0, 0.3365, 0.9586], ["O", 0.3993, 0.5645, 0.5618], ["Si", 0.6169, 0.1421, 0.4703], ["O", 0.2143, 0.3181, 0.7422], ["Si", 0.9627, 0.1532, 0.5933], ["Si", 0.3368, 0.4582, 0.5379], ["Si", 0.3856, 0.7082, 0.5627], ["O", 0.2712, 0.5186, 0.5005], ["Si", 0.2728, 0.8462, 0.8716], ["O", 0.3138, 0.3278, 0.8447], ["O", 0.7635, 0.9425, 0.9624], ["O", 0.8953, 0.903, 0.6198], ["O", 0.492, 0.5175, 0.9843], ["O", 0.4133, 0.118, 0.6597], ["O", 0.8395, 0.4656, 0.5858], ["O", 0.7637, 0.4226, 0.7402], ["O", 0.9444, 0.6648, 0.5773], ["O", 0.4186, 0.6994, 0.7761], ["O", 0.3813, 0.9351, 0.8821], ["O", 0.1167, 0.6847, 0.5047], ["Si", 0.5052, 0.0698, 0.6281], ["La", 0.9327, 0.0316, 0.7527], ["Si", 0.9775, 0.3635, 0.8039], ["O", 0.1194, 0.6624, 0.7553], ["Si", 0.7924, 0.4468, 0.6935], ["Si", 0.6226, 0.617, 0.6518], ["O", 0.1533, 0.9098, 0.8588], ["O", 0.1808, 0.6902, 0.9796], ["O", 0.5298, 0.2518, 0.4586], ["O", 0.1228, 0.8657, 0.6332], ["O", 0.2415, 0.3917, 0.564], ["La", 0.1801, 0.9293, 0.4971], ["O", 0.2527, 0.6971, 0.4475], ["O", 0.6539, 0.6671, 0.9773], ["O", 0.5484, 0.9192, 0.7444], ["O", 0.0821, 0.3009, 0.827], ["Si", 0.0156, 0.3462, 0.9115], ["O", 0.7285, 0.4256, 0.9477], ["O", 0.7171, 0.5688, 0.6846], ["Si", 0.48, 0.0074, 0.8531], ["O", 0.124, 0.8947, 0.556], ["O", 0.9764, 0.0627, 0.8459], ["O", 0.3135, 0.7567, 0.8378], ["O", 0.5891, 0.4076, 0.8677], ["O", 0.0605, 0.2422, 0.5746], ["O", 0.8916, 0.2695, 0.7841], ["Si", 0.3504, 0.0577, 0.561], ["Si", 0.6879, 0.8851, 0.7475], ["O", 0.7986, 0.8442, 0.8996], ["O", 0.6573, 0.7452, 0.6333], ["O", 0.6254, 0.624, 0.4294], ["O", 0.5143, 0.9284, 0.6307], ["O", 0.6286, 0.5292, 0.6148], ["O", 0.0339, 0.079, 0.6256], ["Si", 0.4189, 0.4469, 0.9512], ["Si", 0.1231, 0.2609, 0.7093], ["O", 0.878, 0.3647, 0.4286], ["Si", 0.9392, 0.5481, 0.8576], ["La", 0.3631, 0.897, 0.7559], ["O", 0.0487, 0.4943, 0.6184], ["O", 0.6476, 0.4094, 0.5509], ["O", 0.7373, 0.1696, 0.4457], ["Si", 0.7592, 0.2938, 0.7645], ["O", 0.5072, 0.7735, 0.5739], ["Si", 0.8738, 0.9069, 0.9329], ["O", 0.9854, 0.9654, 0.6897], ["O", 0.9434, 0.0255, 0.92], ["O", 0.1477, 0.1154, 0.4303], ["Si", 0.8485, 0.7022, 0.5442], ["Si", 0.202, 0.2625, 0.5789], ["O", 0.5935, 0.6557, 0.8843], ["Si", 0.1136, 0.027, 0.8342], ["O", 0.2096, 0.1608, 0.6895], ["O", 0.3626, 0.3353, 0.6843], ["O", 0.2604, 0.1656, 0.5504], ["O", 0.0425, 0.4575, 0.7753], ["O", 0.2008, 0.1271, 0.8516], ["O", 0.8533, 0.8426, 0.5422], ["O", 0.988, 0.4804, 0.8974], ["O", 0.1467, 0.3069, 0.8989], ["O", 0.4408, 0.393, 0.7542], ["O", 0.7498, 0.1788, 0.7377], ["O", 0.9705, 0.8242, 0.9555], ["Si", 0.1127, 0.5724, 0.7917], ["O", 0.0153, 0.9374, 0.4552], ["O", 0.1326, 0.1292, 0.9805], ["Si", 0.9008, 0.1084, 0.8831], ["O", 0.5566, 0.0237, 0.4522], ["O", 0.1152, 0.0034, 0.7886], ["O", 0.2959, 0.5359, 0.7217], ["O", 0.2809, 0.4529, 0.9646], ["O", 0.7523, 0.3353, 0.6702], ["O", 0.6458, 0.1316, 0.5146], ["O", 0.3399, 0.7374, 0.5173], ["O", 0.891, 0.6482, 0.5025], ["O", 0.3002, 0.2843, 0.4554], ["O", 0.4264, 0.0317, 0.8106], ["Si", 0.2756, 0.7802, 0.9548], ["La", 0.6625, 0.2582, 0.9039], ["Si", 0.2519, 0.6551, 0.4918], ["O", 0.4154, 0.7424, 0.9598], ["O", 0.1144, 0.368, 0.6772], ["Si", 0.4252, 0.3402, 0.4699], ["O", 0.472, 0.3108, 0.9535], ["O", 0.922, 0.2493, 0.894], ["O", 0.4216, 0.3632, 0.5163], ["O", 0.9253, 0.4916, 0.6858], ["Si", 0.0163, 0.58, 0.5013], ["O", 0.8912, 0.4378, 0.832], ["Si", 0.0117, 0.948, 0.6453], ["O", 0.7624, 0.1021, 0.8787], ["O", 0.7229, 0.6416, 0.5542], ["O", 0.4472, 0.4633, 0.4468], ["Si", 0.2015, 0.8707, 0.5944]]}, "structure_after_r2scan": {"lattice_angstrom": [[11.361, 0.0, 0.0], [0.0, 11.361, 0.0], [0.0, 0.0, 34.486]], "sites_fractional": [["Ge", 0.0274, 0.0094, 0.4127], ["Ge", 0.2341, 0.2237, 0.4118], ["Ge", 0.9692, 0.4743, 0.4143], ["Ge", 0.2819, 0.7672, 0.4065], ["Ge", 0.4911, 0.971, 0.4088], ["Ge", 0.7739, 0.2557, 0.4073], ["Ge", 0.5251, 0.5146, 0.4094], ["Ge", 0.7295, 0.7318, 0.4321], ["Ge", 0.1235, 0.3731, 0.3729], ["Ge", 0.3806, 0.1215, 0.3704], ["Ge", 0.1291, 0.8721, 0.3691], ["Ge", 0.386, 0.6216, 0.3682], ["Ge", 0.6311, 0.3712, 0.3699], ["Ge", 0.8861, 0.1166, 0.3695], ["Ge", 0.6406, 0.8565, 0.372], ["Ge", 0.8633, 0.6348, 0.3755], ["Ge", 0.0026, 0.2504, 0.3296], ["Ge", 0.252, 0.0003, 0.3293], ["Ge", 0.9974, 0.7454, 0.3312], ["Ge", 0.2489, 0.4986, 0.3308], ["Ge", 0.5008, 0.2505, 0.3298], ["Ge", 0.7491, 0.9965, 0.3306], ["Ge", 0.5052, 0.7534, 0.3288], ["Ge", 0.754, 0.5034, 0.3308], ["Ge", 0.125, 0.125, 0.2883], ["Ge", 0.375, 0.375, 0.2883], ["Ge", 0.125, 0.625, 0.2883], ["Ge", 0.375, 0.875, 0.2883], ["Ge", 0.625, 0.125, 0.2883], ["Ge", 0.875, 0.375, 0.2883], ["Ge", 0.625, 0.625, 0.2883], ["Ge", 0.875, 0.875, 0.2883], ["Ge", 0.0, 0.0, 0.2471], ["Ge", 0.25, 0.25, 0.2471], ["Ge", 0.0, 0.5, 0.2471], ["Ge", 0.25, 0.75, 0.2471], ["Ge", 0.5, 0.0, 0.2471], ["Ge", 0.75, 0.25, 0.2471], ["Ge", 0.5, 0.5, 0.2471], ["Ge", 0.75, 0.75, 0.2471], ["Ge", 0.125, 0.375, 0.2059], ["Ge", 0.375, 0.125, 0.2059], ["Ge", 0.125, 0.875, 0.2059], ["Ge", 0.375, 0.625, 0.2059], ["Ge", 0.625, 0.375, 0.2059], ["Ge", 0.875, 0.125, 0.2059], ["Ge", 0.625, 0.875, 0.2059], ["Ge", 0.875, 0.625, 0.2059], ["Ge", 0.0, 0.25, 0.1647], ["Ge", 0.25, 0.0, 0.1647], ["Ge", 0.0, 0.75, 0.1647], ["Ge", 0.25, 0.5, 0.1647], ["Ge", 0.5, 0.25, 0.1647], ["Ge", 0.75, 0.0, 0.1647], ["Ge", 0.5, 0.75, 0.1647], ["Ge", 0.75, 0.5, 0.1647], ["Ge", 0.125, 0.125, 0.1235], ["Ge", 0.375, 0.375, 0.1235], ["Ge", 0.125, 0.625, 0.1235], ["Ge", 0.375, 0.875, 0.1235], ["Ge", 0.625, 0.125, 0.1235], ["Ge", 0.875, 0.375, 0.1235], ["Ge", 0.625, 0.625, 0.1235], ["Ge", 0.875, 0.875, 0.1235], ["Ge", 0.9862, 0.0104, 0.0833], ["Ge", 0.252, 0.2541, 0.0815], ["Ge", 0.9904, 0.5046, 0.0818], ["Ge", 0.2436, 0.759, 0.0848], ["Ge", 0.498, 0.9983, 0.0818], ["Ge", 0.75, 0.2554, 0.081], ["Ge", 0.5011, 0.4946, 0.0847], ["Ge", 0.7484, 0.7534, 0.0778], ["Ge", 0.1155, 0.3784, 0.043], ["Ge", 0.3757, 0.1263, 0.0394], ["Ge", 0.1129, 0.8842, 0.0464], ["Ge", 0.3684, 0.6231, 0.0499], ["Ge", 0.6272, 0.3847, 0.0398], ["Ge", 0.8714, 0.1331, 0.0367], ["Ge", 0.5995, 0.8632, 0.0372], ["Ge", 0.8696, 0.6154, 0.0331], ["Ge", 0.0305, 0.2359, 0.998], ["Ge", 0.2207, 0.0162, 0.0054], ["Ge", 0.0175, 0.7497, 0.0008], ["Ge", 0.2292, 0.5269, 0.0066], ["Ge", 0.5203, 0.2387, 0.0], ["Ge", 0.7116, 0.0208, 0.0041], ["Ge", 0.5013, 0.6688, 0.9983], ["Ge", 0.7195, 0.5084, 0.9879], ["La", 0.6648, 0.2151, 0.5718], ["O", 0.0348, 0.5952, 0.8316], ["Si", 0.193, 0.6328, 0.7161], ["Si", 0.3454, 0.6242, 0.815], ["O", 0.5084, 0.1165, 0.872], ["La", 0.5944, 0.8131, 0.9181], ["O", 0.3446, 0.9704, 0.5214], ["O", 0.6176, 0.1183, 0.6325], ["Si", 0.8218, 0.9155, 0.5784], ["Si", 0.0343, 0.4772, 0.6663], ["O", 0.4208, 0.4951, 0.9098], ["Si", 0.6838, 0.5002, 0.5755], ["Si", 0.5176, 0.5206, 0.8749], ["O", 0.8403, 0.2097, 0.6091], ["La", 0.4587, 0.2373, 0.8083], ["O", 0.9884, 0.1862, 0.7203], ["O", 0.8779, 0.0413, 0.5638], ["O", 0.5762, 0.8918, 0.8571], ["O", 0.2811, 0.9682, 0.5969], ["O", 0.2652, 0.736, 0.5935], ["Si", 0.5802, 0.8242, 0.6068], ["O", 0.6483, 0.282, 0.7974], ["O", 0.3726, 0.8808, 0.4252], ["O", 0.743, 0.9241, 0.7118], ["Si", 0.2972, 0.2065, 0.6607], ["O", 0.1095, 0.59, 0.6803], ["La", 0.7244, 0.7605, 0.8291], ["O", 0.6792, 0.9077, 0.5856], ["Si", 0.1873, 0.2554, 0.8552], ["La", 0.7815, 0.1235, 0.6746], ["O", 0.2375, 0.5356, 0.8064], ["O", 0.026, 0.5061, 0.4606], ["O", 0.0023, 0.4729, 0.5391], ["O", 0.4874, 0.6106, 0.6773], ["O", 0.2591, 0.7551, 0.7123], ["O", 0.2601, 0.9101, 0.9695], ["O", 0.247, 0.2407, 0.6185], ["O", 0.6657, 0.7243, 0.7601], ["O", 0.4493, 0.5459, 0.834], ["O", 0.4586, 0.0927, 0.5818], ["Si", 0.3129, 0.3789, 0.7255], ["La", 0.5328, 0.5681, 0.7388], ["O", 0.8301, 0.6269, 0.8626], ["Si", 0.947, 0.5072, 0.5822], ["O", 0.2303, 0.7585, 0.9129], ["O", 0.7576, 0.9115, 0.7856], ["O", 0.6217, 0.1329, 0.9792], ["O", 0.0021, 0.3305, 0.9591], ["O", 0.38, 0.5501, 0.563], ["Si", 0.6112, 0.1358, 0.4704], ["O", 0.2012, 0.3001, 0.7411], ["Si", 0.9483, 0.1371, 0.5928], ["Si", 0.3214, 0.4472, 0.5365], ["Si", 0.3694, 0.694, 0.565], ["O", 0.2626, 0.5117, 0.4983], ["Si", 0.2629, 0.8303, 0.8732], ["O", 0.3094, 0.3103, 0.8435], ["O", 0.7566, 0.9359, 0.9634], ["O", 0.8828, 0.884, 0.6196], ["O", 0.4852, 0.5121, 0.9846], ["O", 0.399, 0.1082, 0.6576], ["O", 0.8168, 0.4518, 0.5868], ["O", 0.7514, 0.4038, 0.7414], ["O", 0.9253, 0.6485, 0.5772], ["O", 0.4006, 0.6859, 0.7772], ["O", 0.3725, 0.9183, 0.8836], ["O", 0.1001, 0.6675, 0.5083], ["Si", 0.4929, 0.0557, 0.6275], ["La", 0.9212, 0.0163, 0.7541], ["Si", 0.9687, 0.3466, 0.8048], ["O", 0.1096, 0.6447, 0.7558], ["Si", 0.7771, 0.4315, 0.6947], ["Si", 0.6049, 0.6024, 0.6524], ["O", 0.1458, 0.8938, 0.8583], ["O", 0.1762, 0.6841, 0.9831], ["O", 0.5179, 0.2396, 0.458], ["O", 0.1111, 0.8553, 0.6354], ["O", 0.2212, 0.3774, 0.5597], ["La", 0.1624, 0.9206, 0.4996], ["O", 0.2301, 0.7117, 0.4515], ["O", 0.6506, 0.6579, 0.98], ["O", 0.5347, 0.9064, 0.7456], ["O", 0.0746, 0.2848, 0.8277], ["Si", 0.0137, 0.3347, 0.9116], ["O", 0.724, 0.4122, 0.9505], ["O", 0.6954, 0.5491, 0.6857], ["Si", 0.4695, 0.99, 0.854], ["O", 0.1085, 0.879, 0.5581], ["O", 0.9708, 0.0478, 0.8465], ["O", 0.3041, 0.7339, 0.842], ["O", 0.5883, 0.4006, 0.869], ["O", 0.0482, 0.2208, 0.5729], ["O", 0.8812, 0.2525, 0.7857], ["Si", 0.3386, 0.0421, 0.5608], ["Si", 0.6727, 0.8677, 0.7479], ["O", 0.7923, 0.8283, 0.9019], ["O", 0.6443, 0.7305, 0.6349], ["O", 0.6206, 0.617, 0.431], ["O", 0.5005, 0.9144, 0.632], ["O", 0.6082, 0.5163, 0.615], ["O", 0.0136, 0.0654, 0.627], ["Si", 0.413, 0.439, 0.9518], ["Si", 0.1085, 0.2448, 0.7084], ["O", 0.8678, 0.3639, 0.4275], ["Si", 0.9303, 0.5331, 0.858], ["La", 0.3449, 0.8807, 0.7556], ["O", 0.0279, 0.4785, 0.6188], ["O", 0.6268, 0.3993, 0.5503], ["O", 0.731, 0.1689, 0.4462], ["Si", 0.7492, 0.2751, 0.7655], ["O", 0.4924, 0.757, 0.5759], ["Si", 0.8664, 0.8956, 0.9342], ["O", 0.9661, 0.9498, 0.6903], ["O", 0.9388, 0.0114, 0.9208], ["O", 0.139, 0.1124, 0.4291], ["Si", 0.8305, 0.6868, 0.5441], ["Si", 0.1885, 0.2484, 0.5764], ["O", 0.5832, 0.6438, 0.8853], ["Si", 0.1077, 0.0127, 0.8345], ["O", 0.1938, 0.1483, 0.6865], ["O", 0.3466, 0.3231, 0.6828], ["O", 0.2509, 0.1508, 0.549], ["O", 0.032, 0.4404, 0.7758], ["O", 0.1935, 0.1121, 0.8529], ["O", 0.8375, 0.827, 0.5418], ["O", 0.9821, 0.4679, 0.8978], ["O", 0.1451, 0.2967, 0.8989], ["O", 0.427, 0.3732, 0.7532], ["O", 0.7429, 0.1604, 0.7384], ["O", 0.961, 0.815, 0.9591], ["Si", 0.1025, 0.555, 0.7921], ["O", 0.0019, 0.9357, 0.4549], ["O", 0.13, 0.1235, 0.9826], ["Si", 0.8976, 0.0952, 0.884], ["O", 0.5574, 0.0143, 0.4519], ["O", 0.1093, 0.9899, 0.7888], ["O", 0.2837, 0.5195, 0.7224], ["O", 0.2753, 0.4461, 0.9661], ["O", 0.7408, 0.3196, 0.6708], ["O", 0.6377, 0.124, 0.5146], ["O", 0.3227, 0.7267, 0.5203], ["O", 0.8739, 0.6323, 0.5023], ["O", 0.2903, 0.2801, 0.4552], ["O", 0.4123, 0.0118, 0.8119], ["Si", 0.269, 0.774, 0.9568], ["La", 0.6542, 0.245, 0.9018], ["Si", 0.235, 0.6487, 0.4937], ["O", 0.4081, 0.7349, 0.9609], ["O", 0.0934, 0.3528, 0.6773], ["Si", 0.417, 0.3317, 0.4698], ["O", 0.4653, 0.3032, 0.9555], ["O", 0.9218, 0.2341, 0.896], ["O", 0.4101, 0.354, 0.516], ["O", 0.9078, 0.4825, 0.6869], ["Si", 0.9999, 0.5643, 0.5027], ["O", 0.8835, 0.42, 0.8335], ["Si", 0.9957, 0.9327, 0.6459], ["O", 0.7591, 0.0905, 0.8796], ["O", 0.704, 0.629, 0.5541], ["O", 0.4427, 0.4548, 0.4473], ["Si", 0.1885, 0.8579, 0.5962]]}, "definitions": "The barrier for holes is the channel's valence edge less the insulator's, and that for electrons is the insulator's conduction edge less the channel's. By our own rule, the glass's valence edge passes over one filled level for every 20 anions, which in oxides usually puts it 0.2 to 0.7 eV under the highest, and with nitrogen can put it further. Its conduction edge passes over up to as many empty levels that are spread over fewer than ten atoms.", "run_times": ["r²SCAN and HSE06 on the channel's crystal in our DFT code (8 atoms): 44 s on 16 vCPUs (Intel Xeon).", "melt, quench and vibrations of the glass with PET-MAD, 6 runs (116 atoms): 2,178 to 2,872 s each on 4 vCPUs (AMD EPYC).", "r²SCAN relaxation of the glass in our DFT code, 6 runs (116 atoms): 149 to 492 s each on 16 vCPUs (AMD EPYC).", "levels of the glass in our DFT code, once with HSE06 and twice with dielectric-dependent PBE0, 6 runs (116 atoms): 288 to 485 s each on 16 vCPUs (AMD EPYC, Intel Xeon).", "melt and quench of the insulator on the channel with PET-MAD, 10 runs (249 atoms): 640 to 3,905 s each on 16 vCPUs (AMD EPYC, Intel Xeon).", "r²SCAN relaxation of the stack in our DFT code, 10 runs (249 atoms): 284 to 682 s each on 16 vCPUs (AMD EPYC, Intel Xeon)."]}